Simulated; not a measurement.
{"formula": "La2Ti2O7", "space_group": "Cmc2_1", "property": "shifts of the vibrations at Γ with pressure", "method": {"name": "harmonic modes at Γ, from force constants by perturbation theory in r²SCAN, in cells with 2% less and more volume, with the shape and atoms relaxed", "program": "The DFT code, with our own scripts for the modes and their slopes", "known_error": "In our tests on 14 insulators without moments, half of 62 measured slopes, all under 10 cm⁻¹ per GPa, were met within 0.4, and nine in ten within 1.1."}, "notes": ["A Grüneisen parameter is −d ln ν/d ln V, and a slope is that times the frequency over the bulk modulus, both at zero pressure and 0 K.", "Under 50 cm⁻¹ neither a Grüneisen parameter nor a slope counts as a value, since a small error in the forces can change them much.", "In our tests, two codes' Grüneisen parameters differed by up to 0.15 for lines above 170 cm⁻¹, and mostly by up to 0.4 for those from 90 to 150, and none under 90 was compared. For a line near 90 cm⁻¹ that pressure softens fast, they were −5.9 and −4.4.", "Polar modes are taken at their transverse frequencies.", "Wavevectors q are in the reciprocal axes of the conventional cell.", "The remaining notes are on the crystal's structure and ground state.", "A real form can lie above another if it is made at high pressure or temperature. DFT can also misrank two forms, as r²SCAN puts rutile above anatase, and hcp Co above bcc.", "In a wide-gap oxide of Ti, V, Nb, Ta, Mo or W, the gap in r²SCAN is typically 0 to 15% below the measured edge of absorption, by our tests."], "caution": "Some of these results are doubtful; see the notes after them.", "structure": {"cell": {"a": 3.909, "b": 25.591, "c": 5.581}, "sites": [["La", "4a", 0, 0.0525, 0], ["La", "4a", 0, 0.2022, 0.4169], ["Ti", "4a", 0, 0.337, 0.458], ["Ti", "4a", 0, 0.4392, 0.9972], ["O", "4a", 0, 0.0497, 0.527], ["O", "4a", 0, 0.1536, 0.9998], ["O", "4a", 0, 0.2805, 0.6734], ["O", "4a", 0, 0.2975, 0.1935], ["O", "4a", 0, 0.383, 0.8089], ["O", "4a", 0, 0.4077, 0.3166], ["O", "4a", 0, 0.4889, 0.7369]], "relaxed_in": "r²SCAN", "starting_structure": "a measured one from the Crystallography Open Database"}, "values": {"highest_mode_slope_cm-1_per_GPa": 0.4, "highest_mode_gruneisen_parameter": 0.07, "least_gruneisen_parameter_of_modes_from_50_cm-1": null, "modes": [{"frequency_cm-1": 48, "symmetry": "B2", "allowed_in": "Raman and infrared", "gruneisen_parameter": null, "slope_cm-1_per_GPa": null, "kinetic_energy_and_motion": "La 51%, O 29%, Ti 20%"}, {"frequency_cm-1": 59, "symmetry": "A1", "allowed_in": "Raman and infrared", "gruneisen_parameter": 1.4, "slope_cm-1_per_GPa": 0.6, "kinetic_energy_and_motion": "La 85%"}, {"frequency_cm-1": 72, "symmetry": "B2", "allowed_in": "Raman and infrared", "gruneisen_parameter": null, "slope_cm-1_per_GPa": null, "kinetic_energy_and_motion": "La 83%"}, {"frequency_cm-1": 74, "symmetry": "B1", "allowed_in": "Raman and infrared", "gruneisen_parameter": 3.1, "slope_cm-1_per_GPa": 1.7, "kinetic_energy_and_motion": "La 68%, Ti 20%"}, {"frequency_cm-1": 75, "symmetry": "A2", "allowed_in": "Raman", "gruneisen_parameter": 1.7, "slope_cm-1_per_GPa": 1.0, "kinetic_energy_and_motion": "La 71%, Ti 24%"}, {"frequency_cm-1": 87, "symmetry": "A1", "allowed_in": "Raman and infrared", "gruneisen_parameter": null, "slope_cm-1_per_GPa": null, "kinetic_energy_and_motion": "La 61%, O 28%"}, {"frequency_cm-1": 93, "symmetry": "A1", "allowed_in": "Raman and infrared", "gruneisen_parameter": 1.4, "slope_cm-1_per_GPa": 1.0, "kinetic_energy_and_motion": "La 90%"}, {"frequency_cm-1": 96, "symmetry": "A2", "allowed_in": "Raman", "gruneisen_parameter": 2.7, "slope_cm-1_per_GPa": 2.0, "kinetic_energy_and_motion": "La 77%, Ti 19%"}, {"frequency_cm-1": 113, "symmetry": "B2", "allowed_in": "Raman and infrared", "gruneisen_parameter": 1.6, "slope_cm-1_per_GPa": 1.4, "kinetic_energy_and_motion": "La 76%"}, {"frequency_cm-1": 128, "symmetry": "B2", "allowed_in": "Raman and infrared", "gruneisen_parameter": 2.4, "slope_cm-1_per_GPa": 2.3, "kinetic_energy_and_motion": "La 58%, O 30%"}, {"frequency_cm-1": 132, "symmetry": "B1", "allowed_in": "Raman and infrared", "gruneisen_parameter": 4.6, "slope_cm-1_per_GPa": 4.6, "kinetic_energy_and_motion": "Ti 61%, La 24%, O 16%"}, {"frequency_cm-1": 139, "symmetry": "A1", "allowed_in": "Raman and infrared", "gruneisen_parameter": null, "slope_cm-1_per_GPa": null, "kinetic_energy_and_motion": "La 52%, O 42%"}, {"frequency_cm-1": 141, "symmetry": "A2", "allowed_in": "Raman", "gruneisen_parameter": 4.5, "slope_cm-1_per_GPa": 4.7, "kinetic_energy_and_motion": "Ti 61%, La 36%"}, {"frequency_cm-1": 142, "symmetry": "B1", "allowed_in": "Raman and infrared", "gruneisen_parameter": 2.6, "slope_cm-1_per_GPa": 2.7, "kinetic_energy_and_motion": "La 37%, Ti 33%, O 30%"}, {"frequency_cm-1": 146, "symmetry": "A2", "allowed_in": "Raman", "gruneisen_parameter": 2.2, "slope_cm-1_per_GPa": 2.4, "kinetic_energy_and_motion": "Ti 55%, O 38%"}, {"frequency_cm-1": 172, "symmetry": "B2", "allowed_in": "Raman and infrared", "gruneisen_parameter": null, "slope_cm-1_per_GPa": null, "kinetic_energy_and_motion": "O 46%, La 35%, Ti 20%"}, {"frequency_cm-1": 174, "symmetry": "A1", "allowed_in": "Raman and infrared", "gruneisen_parameter": 3.67, "slope_cm-1_per_GPa": 4.8, "kinetic_energy_and_motion": "O 54%, Ti 37%"}, {"frequency_cm-1": 182, "symmetry": "A1", "allowed_in": "Raman and infrared", "gruneisen_parameter": 1.6, "slope_cm-1_per_GPa": 2.2, "kinetic_energy_and_motion": "O 69%, Ti 19%"}, {"frequency_cm-1": 204, "symmetry": "B2", "allowed_in": "Raman and infrared", "gruneisen_parameter": 2.11, "slope_cm-1_per_GPa": 3.2, "kinetic_energy_and_motion": "O 57%, Ti 36%"}, {"frequency_cm-1": 209, "symmetry": "B1", "allowed_in": "Raman and infrared", "gruneisen_parameter": -0.11, "slope_cm-1_per_GPa": -0.2, "kinetic_energy_and_motion": "Ti 58%, O 40%; stretches Ti–O"}, {"frequency_cm-1": 210, "symmetry": "A1", "allowed_in": "Raman and infrared", "gruneisen_parameter": 1.25, "slope_cm-1_per_GPa": 2.0, "kinetic_energy_and_motion": "O 66%, Ti 23%"}, {"frequency_cm-1": 217, "symmetry": "B2", "allowed_in": "Raman and infrared", "gruneisen_parameter": 0.61, "slope_cm-1_per_GPa": 1.0, "kinetic_energy_and_motion": "O 70%, Ti 21%"}, {"frequency_cm-1": 218, "symmetry": "A1", "allowed_in": "Raman and infrared", "gruneisen_parameter": 1.94, "slope_cm-1_per_GPa": 3.2, "kinetic_energy_and_motion": "O 70%, Ti 27%"}, {"frequency_cm-1": 225, "symmetry": "A2", "allowed_in": "Raman", "gruneisen_parameter": -0.64, "slope_cm-1_per_GPa": -1.1, "kinetic_energy_and_motion": "O 61%, Ti 39%"}, {"frequency_cm-1": 240, "symmetry": "B1", "allowed_in": "Raman and infrared", "gruneisen_parameter": 2.06, "slope_cm-1_per_GPa": 3.7, "kinetic_energy_and_motion": "O 93%"}, {"frequency_cm-1": 246, "symmetry": "B2", "allowed_in": "Raman and infrared", "gruneisen_parameter": 1.0, "slope_cm-1_per_GPa": 1.9, "kinetic_energy_and_motion": "O 87%"}, {"frequency_cm-1": 261, "symmetry": "A1", "allowed_in": "Raman and infrared", "gruneisen_parameter": 1.26, "slope_cm-1_per_GPa": 2.5, "kinetic_energy_and_motion": "O 81%"}, {"frequency_cm-1": 278, "symmetry": "B2", "allowed_in": "Raman and infrared", "gruneisen_parameter": 0.95, "slope_cm-1_per_GPa": 2.0, "kinetic_energy_and_motion": "O 87%"}, {"frequency_cm-1": 281, "symmetry": "A2", "allowed_in": "Raman", "gruneisen_parameter": 1.27, "slope_cm-1_per_GPa": 2.7, "kinetic_energy_and_motion": "O 94%"}, {"frequency_cm-1": 287, "symmetry": "A1", "allowed_in": "Raman and infrared", "gruneisen_parameter": 0.19, "slope_cm-1_per_GPa": 0.4, "kinetic_energy_and_motion": "O 92%"}, {"frequency_cm-1": 294, "symmetry": "B1", "allowed_in": "Raman and infrared", "gruneisen_parameter": 1.27, "slope_cm-1_per_GPa": 2.8, "kinetic_energy_and_motion": "O 89%"}, {"frequency_cm-1": 303, "symmetry": "B2", "allowed_in": "Raman and infrared", "gruneisen_parameter": 0.67, "slope_cm-1_per_GPa": 1.5, "kinetic_energy_and_motion": "O 82%, Ti 18%"}, {"frequency_cm-1": 325, "symmetry": "A2", "allowed_in": "Raman", "gruneisen_parameter": 1.12, "slope_cm-1_per_GPa": 2.7, "kinetic_energy_and_motion": "O 99%"}, {"frequency_cm-1": 325, "symmetry": "A1", "allowed_in": "Raman and infrared", "gruneisen_parameter": 0.06, "slope_cm-1_per_GPa": 0.1, "kinetic_energy_and_motion": "O 75%, Ti 22%"}, {"frequency_cm-1": 343, "symmetry": "B2", "allowed_in": "Raman and infrared", "gruneisen_parameter": 0.41, "slope_cm-1_per_GPa": 1.1, "kinetic_energy_and_motion": "O 73%, Ti 23%"}, {"frequency_cm-1": 343, "symmetry": "A2", "allowed_in": "Raman", "gruneisen_parameter": 1.9, "slope_cm-1_per_GPa": 4.9, "kinetic_energy_and_motion": "O 98%"}, {"frequency_cm-1": 344, "symmetry": "A1", "allowed_in": "Raman and infrared", "gruneisen_parameter": 0.8, "slope_cm-1_per_GPa": 2.1, "kinetic_energy_and_motion": "O 75%, Ti 23%"}, {"frequency_cm-1": 362, "symmetry": "A1", "allowed_in": "Raman and infrared", "gruneisen_parameter": 0.49, "slope_cm-1_per_GPa": 1.3, "kinetic_energy_and_motion": "O 69%, Ti 30%"}, {"frequency_cm-1": 369, "symmetry": "B1", "allowed_in": "Raman and infrared", "gruneisen_parameter": 1.11, "slope_cm-1_per_GPa": 3.1, "kinetic_energy_and_motion": "O 98%"}, {"frequency_cm-1": 388, "symmetry": "B2", "allowed_in": "Raman and infrared", "gruneisen_parameter": 0.75, "slope_cm-1_per_GPa": 2.2, "kinetic_energy_and_motion": "O 52%, Ti 46%"}, {"frequency_cm-1": 395, "symmetry": "A2", "allowed_in": "Raman", "gruneisen_parameter": 0.84, "slope_cm-1_per_GPa": 2.5, "kinetic_energy_and_motion": "O 99%"}, {"frequency_cm-1": 406, "symmetry": "B1", "allowed_in": "Raman and infrared", "gruneisen_parameter": 1.02, "slope_cm-1_per_GPa": 3.1, "kinetic_energy_and_motion": "O 100%"}, {"frequency_cm-1": 410, "symmetry": "A1", "allowed_in": "Raman and infrared", "gruneisen_parameter": 0.81, "slope_cm-1_per_GPa": 2.5, "kinetic_energy_and_motion": "O 70%, Ti 29%"}, {"frequency_cm-1": 418, "symmetry": "B2", "allowed_in": "Raman and infrared", "gruneisen_parameter": 0.2, "slope_cm-1_per_GPa": 0.6, "kinetic_energy_and_motion": "O 80%, Ti 18%"}, {"frequency_cm-1": 432, "symmetry": "B2", "allowed_in": "Raman and infrared", "gruneisen_parameter": 0.45, "slope_cm-1_per_GPa": 1.5, "kinetic_energy_and_motion": "O 53%, Ti 43%"}, {"frequency_cm-1": 443, "symmetry": "A1", "allowed_in": "Raman and infrared", "gruneisen_parameter": 0.82, "slope_cm-1_per_GPa": 2.7, "kinetic_energy_and_motion": "O 85%"}, {"frequency_cm-1": 464, "symmetry": "B2", "allowed_in": "Raman and infrared", "gruneisen_parameter": 0.99, "slope_cm-1_per_GPa": 3.4, "kinetic_energy_and_motion": "O 97%"}, {"frequency_cm-1": 480, "symmetry": "A2", "allowed_in": "Raman", "gruneisen_parameter": 1.25, "slope_cm-1_per_GPa": 4.5, "kinetic_energy_and_motion": "O 100%; stretches Ti–O"}, {"frequency_cm-1": 487, "symmetry": "A1", "allowed_in": "Raman and infrared", "gruneisen_parameter": 0.99, "slope_cm-1_per_GPa": 3.6, "kinetic_energy_and_motion": "O 84%, Ti 16%"}, {"frequency_cm-1": 492, "symmetry": "B1", "allowed_in": "Raman and infrared", "gruneisen_parameter": 1.2, "slope_cm-1_per_GPa": 4.4, "kinetic_energy_and_motion": "O 100%; stretches Ti–O"}, {"frequency_cm-1": 502, "symmetry": "B2", "allowed_in": "Raman and infrared", "gruneisen_parameter": 1.24, "slope_cm-1_per_GPa": 4.7, "kinetic_energy_and_motion": "O 81%, Ti 18%"}, {"frequency_cm-1": 517, "symmetry": "A2", "allowed_in": "Raman", "gruneisen_parameter": 1.04, "slope_cm-1_per_GPa": 4.0, "kinetic_energy_and_motion": "O 100%; stretches Ti–O"}, {"frequency_cm-1": 534, "symmetry": "B2", "allowed_in": "Raman and infrared", "gruneisen_parameter": 1.2, "slope_cm-1_per_GPa": 4.8, "kinetic_energy_and_motion": "O 92%; stretches Ti–O"}, {"frequency_cm-1": 538, "symmetry": "A1", "allowed_in": "Raman and infrared", "gruneisen_parameter": 1.41, "slope_cm-1_per_GPa": 5.7, "kinetic_energy_and_motion": "O 71%, Ti 28%; stretches Ti–O"}, {"frequency_cm-1": 539, "symmetry": "B1", "allowed_in": "Raman and infrared", "gruneisen_parameter": 1.07, "slope_cm-1_per_GPa": 4.3, "kinetic_energy_and_motion": "O 100%; stretches Ti–O"}, {"frequency_cm-1": 571, "symmetry": "A1", "allowed_in": "Raman and infrared", "gruneisen_parameter": -0.23, "slope_cm-1_per_GPa": -1.0, "kinetic_energy_and_motion": "O 89%; stretches Ti–O"}, {"frequency_cm-1": 609, "symmetry": "A1", "allowed_in": "Raman and infrared", "gruneisen_parameter": 1.03, "slope_cm-1_per_GPa": 4.7, "kinetic_energy_and_motion": "O 86%; stretches Ti–O"}, {"frequency_cm-1": 625, "symmetry": "B2", "allowed_in": "Raman and infrared", "gruneisen_parameter": 1.38, "slope_cm-1_per_GPa": 6.5, "kinetic_energy_and_motion": "O 79%, Ti 20%; stretches Ti–O"}, {"frequency_cm-1": 644, "symmetry": "B2", "allowed_in": "Raman and infrared", "gruneisen_parameter": 0.66, "slope_cm-1_per_GPa": 3.2, "kinetic_energy_and_motion": "O 86%; stretches Ti–O"}, {"frequency_cm-1": 735, "symmetry": "B2", "allowed_in": "Raman and infrared", "gruneisen_parameter": 0.55, "slope_cm-1_per_GPa": 3.1, "kinetic_energy_and_motion": "O 87%; stretches Ti–O"}, {"frequency_cm-1": 774, "symmetry": "A1", "allowed_in": "Raman and infrared", "gruneisen_parameter": 0.77, "slope_cm-1_per_GPa": 4.5, "kinetic_energy_and_motion": "O 82%, Ti 18%; stretches Ti–O"}, {"frequency_cm-1": 794, "symmetry": "B2", "allowed_in": "Raman and infrared", "gruneisen_parameter": 0.32, "slope_cm-1_per_GPa": 1.9, "kinetic_energy_and_motion": "O 86%; stretches Ti–O"}, {"frequency_cm-1": 815, "symmetry": "A1", "allowed_in": "Raman and infrared", "gruneisen_parameter": 0.07, "slope_cm-1_per_GPa": 0.4, "kinetic_energy_and_motion": "O 80%, Ti 19%; stretches Ti–O"}], "bulk_modulus_GPa": 133, "percent_change_of_axes_for_1_percent_of_volume": {"a": 0.03, "b": 0.45, "c": 0.51}}, "ground_state": {"method": "r²SCAN", "program": "dft", "energy_above_hull_meV_per_atom": 7, "magnetic_order": "none"}, "notes_on_the_results": {"notes": ["The lines at 72, 87, 139 and 172 cm⁻¹ move too unevenly on the two sides to have a single slope. Squeezing and stretching give Grüneisen parameters of 0.89 and −1.42 at 72 cm⁻¹; 2.74 and 0.58 at 87 cm⁻¹; 1.20 and −0.44 at 139 cm⁻¹; 1.47 and 0.58 at 172 cm⁻¹. Any other figure for such a line is the mean of the two sides', and counts as no value.", "Its harmonic spectrum, by frozen waves, has a mode of 91i cm⁻¹ at q = (1/2, 1/2, 0), so the crystal may distort at 0 K, and all of this is for the undistorted structure.", "The remaining notes are on the crystal's structure and ground state.", "The crystal lies 7 meV per atom above another structure of this formula, a measured one (COD 1001022) in space group P2_1."]}, "run_times": {"this_property": ["r²SCAN relaxation in a fixed cell, 8 runs (22 atoms, 160 k-points): from 33 s (4 steps) to 57 s (8 steps) on 16 vCPUs (AMD EPYC), summing to 6.1 min.", "r²SCAN DFPT Γ-point phonons with their ground state, 3 runs (22 atoms, 40 k-points): 58 to 59 s each on 16 vCPUs (AMD EPYC), summing to 2.9 min.", "Together these used 2.4 vCPU-hours."]}}